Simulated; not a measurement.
{"formula": "Sc4Pd7Ga6", "space_group": "Im-3m", "property": "orbital make-up of the electronic states", "method": {"name": "r²SCAN, with Löwdin's projections of the states", "program": "our DFT code", "known_error": "In our tests on 61 crystals, our DFT code and VASP agreed within 0.05 eV on a centre and 1 point on a share nine times in ten, but another choice of orbitals often changes a share by 10 to 60% of itself, and typically moves a centre by 0.1 eV, or by 0.3 for an early metal's d and 0.7 for a metal's p."}, "notes": ["Our DFT code projects the states on free atoms' orbitals, made orthogonal by Löwdin's method, and our own script averages over energy, so counts and shares are approximate.", "A shell's centre is the mean energy of the middle 80% of its filled states, over all its element's atoms, and its marks are the means around their 10% and 90% points. Its count includes its share of the bonds, so a formally empty shell has one too.", "Energies are from the Fermi level, and states are counted down to −12 eV, or −17 for Sc 3d, Ga 4s and Ga 4p. A shell may have gaps between its marks, so its centre is a mean and needn't be a level. Weight in a distant band can pull a mark far out, and the centre too.", "Densities of states are of both spins, and are converged to about 5%, except beside narrow peaks and in dips. Those at the Fermi level are averaged over about 0.1 eV, so beside a steep edge they take in its tail.", "The rest of the states lies in shells that aren't named, such as most elements' outer s, or in no orbital, as between the atoms. Most metals' empty p shells aren't projected on, so their neighbours' counts and shares take in part of that weight.", "The d shell of Sc is wide enough to take in part of the neighbours' states, so its weight in the filled states and at the Fermi level can be too high."], "values": {"filled_shells": {"Sc 3d": {"electrons_per_atom": 1.7, "centre_eV": -2.22, "lower_mark_eV": -5.8, "upper_mark_eV": -0.2}, "Pd 4d": {"electrons_per_atom": 9.2, "centre_eV": -3.65, "lower_mark_eV": -5.1, "upper_mark_eV": -2.2}, "Ga 4s": {"electrons_per_atom": 1.2, "centre_eV": -6.65, "lower_mark_eV": -8.7, "upper_mark_eV": -1.7}, "Ga 4p": {"electrons_per_atom": 2.3, "centre_eV": -2.93, "lower_mark_eV": -6.1, "upper_mark_eV": -0.5}}, "states_at_the_fermi_level_per_eV_per_atom": 0.44, "mean_states_per_eV_per_atom_in_ranges_from_the_fermi_level": {"−1.5 to 0 eV": 0.47, "−0.3 to 0 eV": 0.56, "0 to 0.3 eV": 0.41, "0 to 1.5 eV": 0.6}, "shares_at_the_fermi_level_percent": {"Sc 3d": 41, "Ga 4p": 30, "Pd 4d": 15, "Ga 4s": 4, "the rest": 10}, "states_at_the_fermi_level_per_eV_per_atom_of_its_element": {"Sc 3d": 0.75, "Pd 4d": 0.16, "Ga 4s": 0.049, "Ga 4p": 0.37}}, "structure": {"cell": {"a": 8.245}, "sites": [["Sc", "8c", 0.25, 0.25, 0.25], ["Pd", "2a", 0, 0, 0], ["Pd", "12d", 0.25, 0, 0.5], ["Ga", "12e", 0.313, 0, 0]], "relaxed_in": "r²SCAN", "starting_structure": "a calculated one from the Alexandria database"}, "ground_state": {"method": "r²SCAN", "program": "our DFT code", "energy_above_hull_meV_per_atom": 0, "magnetic_order": "none"}, "notes_on_the_results": {"notes": ["Within 1.5 eV of the Fermi level the density of states, per eV and atom and averaged over about 0.1 eV, is highest (1.01) at +0.95 eV. It stays above half of that from +0.63 to +1.48 eV. Within 1.5 eV of the Fermi level it is lowest (0.37) at +0.45 eV."]}, "run_times": {"this_property": ["Our DFT code, r²SCAN single point with density of states (17 atoms, 6×6×6 k-mesh, 11×11×11 k-mesh for the density of states): 22 s on 16 vCPUs (AMD EPYC)."]}}